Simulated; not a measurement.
{"material": "amorphous Pr₀.₉Sr₀.₁O₁.₄₅ on GaN", "family": "amorphous insulators on GaN and silicon carbide", "design": {"channel": "GaN", "host": "Pr", "guest": "Sr", "share": 0.1, "nitrogen": 0}, "what": "band alignment of amorphous Pr₀.₉Sr₀.₁O₁.₄₅ on GaN(0001)", "method": "The line-up is the mean of 3 stacks in r²SCAN, and the insulator's edges are the median of 5 vibrating cells in dielectric-dependent PBE0. All were quenched with the learned potential PET-MAD. The channel's edges are HSE06's, with spin–orbit coupling. The code is our DFT code, but for the channel's lattice and spin–orbit shift and the permittivity, which are VASP's. The interfaces are abrupt, with no interlayer. A stack has a gap if r²SCAN gives it over 0.3 eV at its one k-point. The others are averaged in, and the barriers are unsound if they are the majority. VASP is version 6.6.1, in our patched build r9 for the channel, and its unpatched build for the permittivity. Stacks and cells of the glass are tested by their structures, with limits of our own, and those that fail are left out of the means. A stack fails if no chain of bonds leads through its insulator, if it holds a molecule of N₂, or if it partly crystallised. A cell of the glass fails for either of the last two reasons, and also counts as partly crystallised if neighbouring cations' bond-order vectors q₆ overlap by over 0.5 on average. One with a bond between two anions is also run in r²SCAN on 2×2×2 k-points, and fails unless it has a gap of at least 0.5 eV there. Any that fail several tests are counted under only one. The method's own check against measurements was made without these tests. The optical permittivity is from r²SCAN in VASP.", "check_against_measurements": {"summary": "Barriers for holes were compared with 18 photoemission values from three groups, mostly of simple oxides on GaN. A change of insulator within one group's values was 0.63 eV off, against 1.03 eV for predicting no change, but among the metal oxides alone it was hardly better than predicting no change. Barriers for electrons failed the same check (1.6 eV off, no better than no change), and oxynitrides, the interface's own dipole and the other properties are unchecked.", "properties": {"barrier for holes": {"bar": "missed, with an error in a change of 0.63 eV, where 0.5 was allowed and predicting no change gives 1.03", "least_change_taken_as_resolved": "0.65 eV"}}, "failed": {"barrier for electrons": "an error in a change of 1.63 eV, against a bar of 0.50 and 1.60 for predicting no change"}}, "known_limit": "Against 12 measured cases on GaN and SiC, ten of this method's conduction edges were within about 0.8 eV, as often high as low. MgO's was about 3 eV too low, and that of an oxide of Al and Ti 1.5 eV too high. So a change in the barrier for electrons between insulators was no better than predicting none. Where our DFT code holds a lanthanide's 4f shell in the core, it uses pslibrary's PAW files with an added f projector. That projector was set by agreement with VASP, so a repeat in VASP isn't wholly independent.", "caveats": ["The learned potential treated Pr as La. DFT has Pr with its 4f shell in the core, so the edges leave out any 4f levels.", "By our own rule, a cell is partly crystallised if its cations' strongest Bragg peak is over half a perfect crystal's. Glassy ones have 0.15 to 0.4 of it, and some lie between.", "The hybrid's gaps of these glasses can miss those of real films by about 2 eV either way. Silica's is 9.9 eV against a measured 8.9 (Afanas'ev and Stesmans, 2000), and MgO's barriers on GaN are 2.3 eV for holes and 0.1 for electrons, against a measured 1.2 and 2.8 (Supardan and colleagues, 2019)."], "percent_of_stacks_with_a_gap": null, "channel_gap_ev": 3.154, "values": {"electron_barrier_ev": null, "hole_barrier_ev": null, "insulator_gap_ev": 4.926, "density_g_cm3": 6.006, "optical_permittivity": 4.056}, "standard_errors_of_sampling": {"electron_barrier_ev": null, "hole_barrier_ev": null, "insulator_gap_ev": 0.091, "density_g_cm3": 0.073, "optical_permittivity": 0.052}, "tests_of_the_structures": {"stacks": {"calculated": 10, "passed": 3, "partly_crystallised": 7}, "cells_of_the_glass": {"calculated": 6, "passed": 5, "partly_crystallised": 1}}, "definitions": "The barrier for holes is the channel's valence edge less the insulator's, and that for electrons is the insulator's conduction edge less the channel's. By our own rule, the glass's valence edge passes over one filled level for every 20 anions, which in oxides usually puts it 0.2 to 0.7 eV under the highest, and with nitrogen can put it further. Its conduction edge passes over up to as many empty levels that are spread over fewer than ten atoms.", "notes_on_the_results": {"why_null": "Values of percent_of_stacks_with_a_gap, electron_barrier_ev and hole_barrier_ev that aren't known to be sound are left out."}, "run_times": ["r²SCAN and HSE06 on the channel's crystal in our DFT code (4 atoms): 11 s on 16 vCPUs (Intel Xeon).", "melt, quench and vibrations of the glass with PET-MAD, 6 runs (93 atoms): 1,177 to 1,280 s each on 4 vCPUs (Intel Xeon).", "r²SCAN relaxation of the glass in our DFT code, 6 runs (93 atoms): 318 to 1,012 s each on 16 vCPUs (AMD EPYC, Intel Xeon).", "levels of the glass in our DFT code, once with HSE06 and twice with dielectric-dependent PBE0, 6 runs (93 atoms): 207 to 689 s each on 16 vCPUs (AMD EPYC, Intel Xeon).", "melt and quench of the insulator on the channel with PET-MAD, 10 runs (275 atoms): 645 to 2,006 s each on 16 vCPUs (AMD EPYC, Intel Xeon).", "r²SCAN relaxation of the stack in our DFT code, 10 runs (365 atoms): 609 to 1,443 s each on 16 vCPUs (AMD EPYC, Intel Xeon)."]}